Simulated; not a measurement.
{"formula": "Mg(H2SO4)2(HSO4)2", "space_group": "P2_1/c", "property": "lattice thermal conductivity", "of": {"temperature_K": 300}, "method": {"name": "the phonons' Boltzmann equation with three-phonon, four-phonon and isotope scattering, and wave-like tunnelling between branches, on forces from r²SCAN+rVV10", "program": "The DFT code, phono3py 4.13 and FourPhonon 1.3, with our own scripts for the force constants", "known_error": "In our tests near 300 K, some in PBEsol, crystals that were too anharmonic for this method or had imaginary modes came out at 0.3 to 4 times the measured value."}, "notes": ["An element's sites are numbered in the order in which the structure lists them.", "Wavevectors q are in the reciprocal axes of the conventional cell.", "The remaining notes are on the crystal's structure and ground state.", "The gap in r²SCAN+rVV10 is typically 20 to 30% too narrow, by our tests."], "caution": "Some of these results are doubtful; see the notes after them.", "structure": {"cell": {"a": 5.053, "b": 15.201, "c": 7.694, "beta": 104.6}, "sites": [["Mg", "2a", 0, 0, 0], ["H", "4e", 0.1728, 0.2316, 0.7984], ["H", "4e", 0.2797, 0.5246, 0.0901], ["H", "4e", 0.4403, 0.7384, 0.8597], ["S", "4e", 0.1345, 0.6664, 0.2486], ["S", "4e", 0.4195, 0.085, 0.7594], ["O", "4e", 0.0218, 0.1075, 0.1696], ["O", "4e", 0.0531, 0.2354, 0.3649], ["O", "4e", 0.2893, 0.6286, 0.1339], ["O", "4e", 0.2881, 0.0578, 0.8976], ["O", "4e", 0.2741, 0.0411, 0.5787], ["O", "4e", 0.2922, 0.5623, 0.6989], ["O", "4e", 0.3228, 0.7168, 0.4044], ["O", "4e", 0.3744, 0.1794, 0.7185]], "relaxed_in": "r²SCAN+rVV10", "starting_structure": "a calculated one from the Materials Project"}, "values": {"conductivity_W_per_m_K": null}, "ground_state": {"method": "r²SCAN+rVV10", "program": "dft", "energy_above_hull_meV_per_atom": 0, "magnetic_order": "none"}, "notes_on_the_results": {"notes": ["The conductivity isn't settled, since the calculation gives its phonons a mean width of 10.3% of their frequencies, which is too wide for the method, whose limit is 8%. That width may be the method's error, since the crystal has stiff bonds, with phonons up to 3148 cm⁻¹, and where such bonds swing, as in a molecular ion, this method can overstate four-phonon scattering. Without four-phonon scattering, whose calculated rates are unsure once they are so high, the mean width would be 3.1%. The fitted force constants give no imaginary phonon.", "Much of the heat would pass by tunnelling between modes, which this method overestimates in a crystal of weakly bound layers, chains or molecules. The solution itself came to 1.01 W/(m K), as a mean over directions. That and the figures below may be far off, and count as no values. In our tests, crystals that were too anharmonic mostly came out at 0.4 to 0.9 times their measured conductivities, but CuI at 4 times. The force constants were fitted to the forces in 70 randomly displaced supercells, with Born charges found by perturbation theory with r²SCAN.", "By direction, the solution came to 1.00 W/(m K) along a, 1.30 along b and 0.80 along c, and its principal values are 0.71, 1.03 and 1.30. The lowest lies 17° from the normal to a and b. The lowest isn't settled, since much of it is tunnelling between modes, which this method overestimates across weakly bound layers or chains. The middle principal value, 1.03, may be too high, since 62% of it is tunnelling between modes, which this method overestimates across weakly bound chains or molecules.", "The heat capacity is 2.05 MJ/(m³ K). In displacements as large as classical thermal motion's, the cubic forces are 14% of the harmonic ones. The strongest bonds set that figure, which says little of a loosely held atom. Over all the modes, most of which carry little heat, the phonons' widths are on average 10.3% of their frequencies, and would be 3.1% without four-phonon scattering. Four-phonon collisions make 42% of the scattering of those that carry the heat.", "Half of the heat is carried by phonons below 47 cm⁻¹, and nine tenths below 256, in a spectrum that reaches 3148 and whose widest gap runs from 1383 to 2671. Half is carried by free paths of over 2.2 nm, in modes that hold 1.5% of the heat capacity. Half is carried by phonons that are faster than 1.9 km/s, and half by those that live longer than 1.4 ps. These medians follow whichever modes still carry the heat, so more scattering can raise them.", "By frequency, in steps of 50 cm⁻¹ from zero, the shares of the heat are 52, 15, 8, 8, 6, 2, 1, 1, 1 and 0%, with 5% above 500. By branch, counted from the lowest at each wavevector, the first 6 carry 15, 23, 10, 7, 3 and 2%, and the other 156 together 40%.", "These are the 8 modes with the largest shares of the heat on this mesh of 105 wavevectors, each with its number of equivalent wavevectors, its frequency, speed and lifetime, and their joint share: branch 2 at q = (0, 0, 1/5), ×2, 21 cm⁻¹, 2.5 km/s, 9.4 ps, 4.3%; branch 2 at q = (0, 1/3, 1/5), ×4, 32 cm⁻¹, 2.6 km/s, 5.2 ps, 4.2%; branch 2 at q = (1/7, 0, 0), ×2, 31 cm⁻¹, 3.2 km/s, 3.8 ps, 3.2%; branch 2 at q = (0, 1/3, 0), ×2, 25 cm⁻¹, 3.1 km/s, 4.9 ps, 3.0%; branch 3 at q = (0, 0, 1/5), ×2, 29 cm⁻¹, 3.3 km/s, 3.7 ps, 3.0%; branch 4 at q = (0, 1/3, 0), ×2, 40 cm⁻¹, 4.7 km/s, 2.0 ps, 2.6%; branch 1 at q = (0, 1/3, 0), ×2, 15 cm⁻¹, 2.0 km/s, 11 ps, 2.6%; branch 2 at q = (1/7, 1/3, 0), ×4, 32 cm⁻¹, 2.5 km/s, 3.3 ps, 2.6%. The modes nearest Γ also stand for the longer waves that the mesh misses, so their shares, and those of the lowest frequencies, depend on the mesh. The four-phonon rates are sampled at random, so the lifetime and share of a mode that is scattered mostly that way can be far off.", "It would be 44% higher without four-phonon scattering, the same with one isotope of each element, and the same by relaxation times, which treat every collision as resisting the flow. Tunnelling between modes gives 65% of it, or 0.65 W/(m K), which is left out of the shares of the heat above. Our own correction for the longest sound waves, which phono3py's mesh samples poorly, gives 5% of the conductivity. In grains of 100 nm, whose walls scatter every phonon, it is 0.99 W/(m K), or 98% as much. That includes 0.65 W/(m K) of tunnelling, which was calculated again with the walls' scattering added to the modes' widths. Of the heat in those grains, tunnelling aside, half is carried below 51 cm⁻¹ and nine tenths below 258, and the lowest three branches carry 45%. Tunnelling isn't calculated again for the mean values without four-phonon scattering and with one isotope of each element, but is held at 0.65 W/(m K).", "By the fitted force constants, the lowest optical mode at Γ is 35 cm⁻¹, with 62% of its kinetic energy on O and 30% on S (16% on S2 and 15% on S1); and the lowest mode of the waves that double the cell, at q = (0, 1/2, 0), is 22 cm⁻¹, with 62% of its kinetic energy on O and 31% on S (16% on S1 and 15% on S2). Under 40 cm⁻¹ the fit can be off by tens of cm⁻¹, and can hide a weak instability. A mode can be low because its atoms are heavy, so these shares needn't show which atom is held most loosely.", "At 300 K its phonons are strongly damped. Heat then also shifts their frequencies, which is left out, and can change the value by a third or more. The widths and the four-phonon share may be too high, and the conductivity too low, since the crystal has stiff bonds, with phonons up to 3148 cm⁻¹, and where such bonds swing, as in a molecular ion, this method can overstate four-phonon scattering. Hydrogen's zero-point motion is large, and its effect on the force constants is left out. In our test, r²SCAN gave LiH 1.5 times its measured conductivity, and NaH 3 times a pressed pellet's.", "In its harmonic spectrum, by frozen waves, a mode at Γ or on the zone's boundary is too soft, beside the calculation's noise, to be sure of its frequency or that it's real."]}, "run_times": {"this_property": ["Drawing of randomly displaced supercells: 10 s on 4 vCPUs (Intel Xeon).", "r²SCAN+rVV10 single point, 74 runs: from 5 s (162 atoms, 2 k-points) to 58 s (270 atoms, 2 k-points) on 16 vCPUs, summing to 33 min.", "r²SCAN DFPT permittivity and Born charges with their ground state (54 atoms, 20 k-points, further k-points of its own for the field's response): 58 s on 16 vCPUs (Intel Xeon).", "phono3py and FourPhonon, phonon Boltzmann transport with three-phonon scattering and randomly sampled four-phonon processes, after a fit of force constants to given forces (54 atoms, 105 three-phonon q-points): 33 min on 16 vCPUs (Intel Xeon).", "Together these used 18 vCPU-hours."]}}